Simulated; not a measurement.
{"formula": "C6H2ClLi2N9", "space_group": "P1", "property": "Bader charges", "method": {"name": "r²SCAN+rVV10, with Bader's analysis of the density", "program": "our DFT code", "known_error": "In our tests on over 100 crystals, our DFT code's and VASP's mean charges of an element differed by 0.01 e in the median, and by about 0.3 e at most, in perchlorates, where our DFT code's match a calculation with all the electrons."}, "notes": ["Sites are numbered by element in the order of the structure's list, and are given only where an element's atoms differ by 0.05 e or more.", "A Bader charge is not an oxidation state: in a salt it's usually smaller, and in an alloy it also counts how the atoms share the space.", "Our own script averages the atoms' charges, and gives any maximum of the density on a bond between two like atoms of a non-metal or metalloid to those atoms.", "The remaining notes are on the crystal's structure and ground state.", "The gap in r²SCAN+rVV10 is typically 20 to 30% too narrow, by our tests."], "structure": {"cell": {"a": 6.6, "b": 8.559, "c": 8.559, "alpha": 60.34, "beta": 86.47, "gamma": 88.46}, "sites": [["Li", "1a", 0, 0, 0], ["Li", "1a", -0.0153, 0.1014, 0.356], ["Li", "1a", 0.4848, 0.8412, 0.25], ["Li", "1a", 0.4982, 0.304, 0.1289], ["C", "1a", 0.4645, 0.4294, 0.5953], ["C", "1a", 0.4634, 0.5969, 0.7672], ["C", "1a", 0.4681, 0.2296, 0.5004], ["C", "1a", 0.4683, 0.8907, 0.6732], ["C", "1a", 0.4761, 0.5291, 0.2944], ["C", "1a", 0.4756, 0.6962, 0.9707], ["C", "1a", 0.9678, 0.5643, 0.4821], ["C", "1a", 0.9653, 0.7361, 0.6498], ["C", "1a", 0.973, 0.4697, 0.2824], ["C", "1a", 0.9738, 0.6434, 0.943], ["C", "1a", 0.9749, 0.2662, 0.5845], ["C", "1a", 0.9742, 0.9427, 0.7435], ["N", "1a", 0.4619, 0.2551, 0.6399], ["N", "1a", 0.4573, 0.4491, 0.7449], ["N", "1a", 0.4646, 0.0594, 0.5238], ["N", "1a", 0.462, 0.761, 0.6265], ["N", "1a", 0.472, 0.5688, 0.431], ["N", "1a", 0.4761, 0.3589, 0.3247], ["N", "1a", 0.4703, 0.5547, 0.9408], ["N", "1a", 0.4761, 0.8694, 0.8352], ["N", "1a", 0.4802, 0.6804, 0.1344], ["N", "1a", 0.9608, 0.7134, 0.5027], ["N", "1a", 0.9693, 0.6107, 0.3061], ["N", "1a", 0.9676, 0.5971, 0.814], ["N", "1a", 0.9719, 0.4024, 0.6222], ["N", "1a", 0.967, 0.9109, 0.6048], ["N", "1a", 0.9742, 0.4929, 0.1113], ["N", "1a", 0.9791, 0.8074, 0.9188], ["N", "1a", 0.9787, 0.1037, 0.7323], ["N", "1a", 0.9748, 0.2956, 0.413], ["H", "1a", 0.4406, 0.328, 0.8585], ["H", "1a", 0.4613, 0.053, 0.409], ["H", "1a", 0.9455, 0.8279, 0.3841], ["H", "1a", 0.9762, 0.3797, 0.1014], ["Cl", "1a", 0.2447, 0.092, 0.1549], ["Cl", "1a", 0.7444, 0.0771, 0.1712]], "relaxed_in": "r²SCAN+rVV10", "starting_structure": "a calculated one from the Materials Project"}, "values": {"mean_charges_e": {"Li": 0.9, "C": 1.66, "N": -1.31, "H": 0.45, "Cl": -0.87}, "charges_of_unlike_sites_e": {"C1": 1.69, "C2": 1.68, "C3": 1.68, "C4": 1.66, "C5": 1.62, "C6": 1.64, "C7": 1.68, "C8": 1.69, "C9": 1.66, "C10": 1.67, "C11": 1.64, "C12": 1.64, "N1": -1.25, "N2": -1.32, "N3": -1.33, "N4": -1.27, "N5": -1.33, "N6": -1.34, "N7": -1.34, "N8": -1.24, "N9": -1.39, "N10": -1.33, "N11": -1.27, "N12": -1.25, "N13": -1.25, "N14": -1.36, "N15": -1.32, "N16": -1.31, "N17": -1.4, "N18": -1.33}, "mean_basin_volumes_Å3": {"Li": 3.5, "C": 4.7, "N": 14.9, "H": 3.0, "Cl": 34.3}}, "ground_state": {"method": "r²SCAN+rVV10", "program": "our DFT code", "energy_above_hull_meV_per_atom": 42, "magnetic_order": "none"}, "run_times": {"this_property": ["Our DFT code, r²SCAN+rVV10 single point with Bader charges (40 atoms, 120 k-points): 68 s on 16 vCPUs (Intel Xeon)."]}}